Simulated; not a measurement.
{"formula": "NiSe5", "space_group": "Cmmm", "property": "magnetic ground state among collinear orders", "method": {"name": "r²SCAN+rVV10", "program": "dft", "known_error": "On metals of V to Ni other than oxides and halides in our tests, it told rightly whether a magnet has a net moment or is an antiferromagnet in 82 of 96, made strong magnets' net moments 14% too large on average, and gave moments to 13 of 22 that have no magnetic order. Its competing phases and elements may have used any of our builds. Put on one zero, their energies agreed within 0.13 meV per atom in nine of ten, but about one magnetic run in fifty ended in another state."}, "notes": ["The moments are spins alone, and a site's is that within a sphere whose radius is about 0.4 of its atom's shortest bond.", "Plain r²SCAN's moments in the antiferromagnetic metals that we tested were about right where the measured ones are large, but 1 to 2 μB too high where those are about 2 μB or less. Plain r²SCAN also gives moments, small or large, to many metals that have no magnetic order.", "Without a U, r²SCAN+rVV10 can turn an insulating sulfide or selenide with moments into a metal, as r²SCAN did GaV₄S₈ in our tests, though most such metals had no gap in HSE06 either."], "caution": "Some of these results are doubtful; see the notes after them.", "structure": {"cell": {"a": 3.593, "b": 13.299, "c": 5.349}, "sites": [["Ni", "2a", 0, 0, 0], ["Se", "2d", 0, 0, 0.5], ["Se", "4i", 0, 0.3785, 0], ["Se", "4j", 0, 0.3567, 0.5]], "relaxed_in": "r²SCAN+rVV10", "starting_structure": "a calculated one from the Alexandria database"}, "values": {"magnetic_order": "antiferromagnetic", "kind_of_order_is_decided_in_this_method": true, "net_moment_μB_per_formula_unit": 0.0, "site_moments_μB": {"Ni": [0.69, -0.69]}, "list_of_orders": [{"order": "the ground state's order (spins opposed in none of the Ni–Ni pairs at 3.57 Å, all at 5.36 Å and none at 6.94 Å)", "energy_meV_per_magnetic_atom": -19.9}, {"order": "spins opposed in all of the Ni–Ni pairs at 3.57 Å, all at 5.36 Å and half at 6.94 Å", "energy_meV_per_magnetic_atom": -17.8}, {"order": "spins opposed in none of the Ni–Ni pairs at 3.57 Å, all at 5.36 Å and half at 6.94 Å", "energy_meV_per_magnetic_atom": -15.8}, {"order": "spins opposed in none of the Ni–Ni pairs at 3.57 Å, all at 5.36 Å and all at 6.94 Å (0.5 μB on Ni)", "energy_meV_per_magnetic_atom": -15.6}, {"order": "no moments", "energy_meV_per_magnetic_atom": 0}]}, "ground_state": {"method": "r²SCAN+rVV10", "program": "dft", "energy_above_hull_meV_per_atom": 111}, "notes_on_the_results": {"notes": ["By their coarse meshes of k-points, the list's energies can be several meV off.", "Spins are parallel out to 3.59 Å, and opposed in all of the Ni–Ni pairs at 5.35 Å and in all at 6.44 Å. The spins form alternating (001) layers, 5.3 Å apart. The pairs that Se bridges at over 140° are Ni–Se–Ni at 5.35 Å (180°), all opposed.", "This is the lowest state found from ten collinear starts. The list's distances and energies, per Ni, are from rougher runs with fewer k-points, on the structure relaxed from parallel spins. With the two compared states relaxed and with the full k-points, this state lies 33 meV per Ni below the state without moments. The list leaves out further states, from −3.0 up."]}}